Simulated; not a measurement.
{"formula": "RbAg3TiSe4", "space_group": "P-43m", "property": "Bader charges", "method": {"name": "r²SCAN+rVV10, with Bader's analysis of the density", "program": "our DFT code", "known_error": "In our tests on over 100 crystals, our DFT code's and VASP's mean charges of an element differed by 0.01 e in the median, and by about 0.3 e at most, in perchlorates, where our DFT code's match a calculation with all the electrons."}, "notes": ["A Bader charge is not an oxidation state: in a salt it's usually smaller, and in an alloy it also counts how the atoms share the space.", "Our own script averages the atoms' charges, and gives any maximum of the density on a bond between two like atoms of a non-metal or metalloid to those atoms.", "The remaining notes are on the crystal's structure and ground state.", "r²SCAN+rVV10 puts Cu's and Ag's filled d levels too high, so such a compound's gap is typically 0.6 to 1.1 eV too narrow, and can close."], "structure": {"cell": {"a": 6.421}, "sites": [["Rb", "1a", 0, 0, 0], ["Ag", "3c", 0, 0.5, 0.5], ["Ti", "1b", 0.5, 0.5, 0.5], ["Se", "4e", 0.2837, 0.2837, 0.2837]], "relaxed_in": "r²SCAN+rVV10", "starting_structure": "a calculated one, made by putting other elements into a structure from the Materials Project or the Crystallography Open Database and relaxing it with the learned potential PET-OMat"}, "values": {"mean_charges_e": {"Rb": 0.83, "Ag": 0.29, "Ti": 1.65, "Se": -0.84}, "mean_basin_volumes_Å3": {"Rb": 30.4, "Ag": 26.0, "Ti": 10.7, "Se": 35.8}}, "ground_state": {"method": "r²SCAN+rVV10", "program": "our DFT code", "energy_above_hull_meV_per_atom": 56, "magnetic_order": "none"}, "run_times": {"this_property": ["Our DFT code, r²SCAN+rVV10 single point with Bader charges (9 atoms, 128 k-points): 26 s on 4 vCPUs (Intel Xeon)."]}}